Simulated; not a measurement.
{"formula": "Pd2P2O7", "space_group": "C2/m", "property": "elastic stiffness", "method": {"name": "r²SCAN, from the stresses under strains of about 1% with the atoms relaxed, at 0 K", "program": "dft", "known_error": "In our tests of r²SCAN on semiconductors and insulators without moments, the bulk modulus was typically 6% from the measured one (167 crystals), and the shear modulus 4%, mostly too high (57)."}, "notes": ["The constants are the independent ones, in Voigt's notation, with x along a and y in the plane of a and b.", "The first three moduli are a polycrystal's, as Hill's means of Reuss's and Voigt's bounds, and they give the sound speeds and the Debye temperature. The hydrostatic bulk modulus is a single crystal's, in the limit of zero pressure. The minimum conductivity is Cahill's estimate of what vibrations alone would carry in the same solid fully disordered, at high temperature, and isn't the crystal's.", "An elastically stable crystal can still have unstable vibrations."], "caution": "Some of these results are doubtful; see the notes after them.", "structure": {"cell": {"a": 7.978, "b": 8.468, "c": 4.498, "beta": 113.31}, "sites": [["Pd", "4g", 0, 0.3137, 0], ["P", "4i", 0.1746, 0, 0.4175], ["O", "2c", 0, 0, 0.5], ["O", "4i", 0.342, 0, 0.7476], ["O", "8j", 0.1802, 0.1491, 0.2387]], "relaxed_in": "r²SCAN", "starting_structure": "a calculated one from the Alexandria database"}, "values": {"bulk_modulus_GPa": 77.5, "shear_modulus_GPa": 36.8, "young_modulus_GPa": 95.4, "poisson_ratio": 0.29, "elastically_stable": true, "elastic_constants_GPa": {"C11": 104, "C12": 59.3, "C13": 72.1, "C22": 280, "C23": 108, "C33": 129, "C44": 91.6, "C55": 68.7, "C66": 39.1, "C15": 35.2, "C25": 66.9, "C35": 74.4, "C46": 53.9}, "density_g_per_cm3": 4.6, "hydrostatic_bulk_modulus_GPa": 44.7, "bulk_modulus_bounds_GPa": [44.7, 110], "shear_modulus_bounds_GPa": [15.5, 58.1], "universal_anisotropy_index": 15, "bulk_over_shear_modulus": 2.1, "young_moduli_along_x_y_z_GPa": [62.4, 188, 32.2], "linear_compressibilities_along_x_y_z_per_TPa": [4.87, 1.41, 16.1], "longitudinal_sound_speed_km_per_s": 5.25, "transverse_sound_speed_km_per_s": 2.83, "mean_sound_speed_km_per_s": 3.16, "debye_temperature_K": 403, "minimum_lattice_thermal_conductivity_W_per_m_K": 1.1}, "ground_state": {"method": "r²SCAN", "program": "dft", "energy_above_hull_meV_per_atom": 46, "magnetic_order": "none"}, "notes_on_the_results": {"notes": ["The crystal is so anisotropic that its polycrystal's moduli are only a rough guide.", "The remaining notes are on the crystal's structure and ground state.", "The crystal lies 46 meV per atom above another structure of this formula, one from the Materials Project in space group C2/c.", "In our tests on compounds of Rh, Ir, Pd, Pt or Au with oxygen or a halogen, so narrow a gap in r²SCAN was typically 45 to 65% narrower than HSE06's, which may itself be too wide."]}, "run_times": {"this_property": ["r²SCAN relaxation in a fixed cell for the elastic constants, 9 runs (11 atoms, 120 k-points): from 7 s (1 step) to 24 s (5 steps) on 16 vCPUs (Intel Xeon), summing to 2.1 min."]}}